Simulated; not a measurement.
{"material": "amorphous SiO₂/largely crystalline HfO₂ with an oxide layer of 75% Dy and 25% Al", "family": "dipole layers between amorphous silica and largely crystalline hafnia", "design": {"dopant": "Dy", "codopant": "Al", "share": 25}, "added_cations_1e14_per_cm2": {"Al": 1.81, "Dy": 5.44}, "method": "Learned potentials made this structure. NEP89 quenched the two films, and PET-MAD relaxed them, and then, with every mass set to 25 u, melted the middle of the stack at 5000 K, held it at 3200 K for 4.5 ps, cooled it to 1400 K in 9 ps and then to 100 K, and relaxed it. r²SCAN in our DFT code at 500 eV (PAW, Γ point, dipole correction) then relaxed it for up to 12 steps, towards 0.12 eV/Å. Atoms tagged 0 stayed where the potentials put them, and those tagged 2 moved as one body. The undoped stacks' and crystalline oxides' values were calculated beforehand in our DFT code, with the same PAW files. A threshold shift is the vacuum step of a blank, which is the same stack with a layer of HfO₂, less this stack's. The learned potential is poor for open 4f shells, so it melted Y in place of Dy, and only the DFT relaxation tells the two apart. There Dy is trivalent, with its 4f electrons held in the core, so their levels are left out of the gap.", "check_against_measurements": "This method missed its check: for six elements, differences between mean shifts were 0.32 V off, where 0.25 was allowed and predicting no change gives 0.44. That supports a large change's direction, and not its size. The other quantities are unchecked. Measured with Al alone, in other stacks: +40 mV for each 10¹⁴/cm² (Suarez-Segovia et al., IEEE Electron Device Letters), and +0.12 V for 0.56 nm of its oxide (Zheng et al., IEEE Transactions on Electron Devices, 2022). Measured with Dy alone, in other stacks: about −0.25 V from a 1 nm cap, of which an unknown share reached the interface (Van Elshocht et al., Journal of Vacuum Science and Technology B 27, 209, 2009).", "limits": "There is no silicon channel, gate metal or fixed charge, and the layer was put at the interface by hand. The potentials have no explicit long-range electrostatics. PET-MAD's energies favour large dipoles more than r²SCAN's do, so it probably exaggerates differences between layers. The slab's free faces can set its gap. The melt's height is fixed by an assumed volume for each oxide, which the added thickness mostly repeats.", "note": "This is one small glass. Its step scatters from glass to glass by 0.6 to 1.2 V, depending on the layer, so only the mean of many is a prediction. A state's shares are as our DFT code divides it among the atoms, and another division would give other shares.", "caution": "Some of these results are doubtful; see the notes after them.", "zero_of_the_shifts": "The blank only adds HfO₂ to HfO₂, which should shift nothing, yet its vacuum step lies 0.26 ± 0.05 V from that of the stack with no layer, for an unknown cause. So the zero of these shifts is unsure by about that much, and those from the blank were mostly more negative than the measured ones.", "threshold_shift_of_all_cells_V": {"mean": -0.287, "standard_error": 0.082, "cells": 128, "mean_from_the_stack_with_no_layer": -0.023}, "r2SCAN": {"vacuum_step_hafnia_less_silica_eV": -1.542, "slab_gap_eV": 3.945, "highest_filled_state_shares": {"O": 0.95, "Si": 0.0, "Hf": 0.02, "Dy": 0.03, "Al": 0.0}, "lowest_empty_state_shares": {"O": 0.4, "Si": 0.0, "Hf": 0.6, "Dy": 0.0, "Al": 0.0}, "threshold_shift_V": -0.085, "largest_force_left_eV_per_angstrom": 0.178, "dopants": {"Al": {"effective_coordination_number": 4.34, "oxygen_bond_angstrom": 1.801, "share_of_its_oxygens_on_Si": 0.38, "share_of_its_oxygens_on_Hf": 0.62}, "Dy": {"effective_coordination_number": 6.15, "oxygen_bond_angstrom": 2.292, "share_of_its_oxygens_on_Si": 0.33, "share_of_its_oxygens_on_Hf": 0.7}}, "Si_O_Si_bridges": 43, "oxygens_on_one_Si": 10, "O_O_bonds": 0}, "structure_from_the_learned_potentials": {"cell_angstrom": [10.5, 10.5, 29.0], "elements": "O O O Si O Si Si Si O O O O O O Si O Si Si O O O O O O Si O Si O O Si Si Si O Si O O O Si Si O O O O O O O O Si O O O Si O Si O O O O O O Si O Si O Si O Si O Si O Si O O O O O O O Hf O O O O O O Hf Hf Hf O Hf O Hf O O Hf O O O O O O O O O O Hf O O Hf O O O O Hf O Hf Hf O O O O Hf O Hf O O Hf O O O Hf Hf O O Hf Hf Hf Hf O Hf Hf O O Hf O Dy Dy O O O Dy O O Dy O O O O O Dy Dy Al Al O", "tags": "10100011111111100111100011000101010111110011101110101110000000100111000011211211212212221111122212121121122211221111222221211221111121222221222111111111111111111111", "positions_angstrom": [[5.562, 7.793, 11.823], [4.009, 0.845, 5.752], [3.381, 3.434, 10.296], [4.506, 9.771, 5.867], [3.148, 3.468, 6.219], [2.521, 4.906, 6.816], [3.997, 4.82, 9.576], [8.942, 2.991, 9.208], [3.947, 10.311, 11.704], [9.142, 4.613, 11.706], [0.59, 3.195, 12.678], [8.185, 1.104, 14.463], [9.513, 8.92, 10.387], [9.128, 9.857, 12.797], [6.1, 4.415, 14.135], [4.399, 2.02, 8.112], [7.486, 9.611, 6.058], [4.694, 2.622, 9.569], [3.543, 0.832, 16.449], [2.89, 9.388, 13.928], [6.677, 0.248, 12.27], [7.993, 0.663, 5.917], [10.472, 0.589, 6.302], [8.596, 8.468, 5.644], [5.46, 0.133, 11.162], [6.994, 5.907, 10.613], [9.773, 7.464, 6.2], [3.448, 8.718, 5.156], [9.188, 4.302, 8.329], [2.652, 9.542, 12.343], [3.411, 1.947, 6.815], [7.133, 6.45, 16.464], [0.634, 7.739, 5.31], [9.885, 3.158, 11.667], [2.069, 1.305, 7.473], [2.75, 7.952, 11.867], [0.205, 7.634, 12.267], [8.129, 0.648, 12.902], [10.217, 9.13, 11.856], [7.672, 3.294, 10.189], [2.666, 6.396, 6.108], [0.243, 10.16, 8.697], [8.932, 1.939, 12.282], [4.302, 6.035, 10.542], [5.419, 4.047, 9.254], [9.349, 5.873, 6.127], [5.85, 9.815, 9.824], [1.44, 7.06, 11.316], [1.19, 7.701, 9.81], [8.902, 1.745, 8.195], [5.339, 1.671, 10.646], [9.834, 4.478, 6.841], [1.741, 5.524, 11.378], [7.567, 4.558, 11.278], [10.234, 2.731, 10.157], [1.863, 9.152, 6.996], [10.144, 7.732, 7.777], [6.03, 9.548, 5.285], [9.42, 3.087, 6.036], [0.948, 4.583, 6.99], [9.185, 1.55, 6.595], [3.348, 5.159, 8.173], [5.698, 6.921, 10.486], [7.209, 9.273, 7.621], [2.166, 7.961, 5.882], [2.197, 2.613, 14.439], [0.008, 8.591, 9.124], [6.856, 4.189, 12.694], [1.078, 0.036, 7.357], [4.611, 9.432, 7.465], [5.838, 8.989, 8.419], [5.655, 7.423, 8.808], [3.109, 4.336, 19.923], [0.533, 5.836, 18.143], [1.712, 4.282, 23.792], [3.33, 2.479, 18.248], [3.224, 6.248, 18.139], [4.151, 0.773, 23.842], [2.031, 9.586, 19.763], [6.78, 5.542, 15.172], [1.748, 2.535, 21.835], [8.32, 4.223, 19.164], [1.711, 0.782, 23.788], [6.964, 7.776, 23.793], [0.711, 2.783, 18.082], [5.589, 4.276, 22.319], [0.341, 4.279, 22.316], [8.257, 6.025, 23.416], [0.623, 4.269, 20.275], [7.122, 2.556, 19.71], [8.644, 9.424, 17.696], [1.871, 5.945, 19.759], [8.389, 7.689, 19.57], [4.154, 4.275, 23.843], [5.589, 0.774, 22.32], [9.402, 0.778, 23.844], [3.133, 7.813, 20.09], [1.75, 9.527, 21.834], [5.898, 2.489, 18.177], [9.405, 4.277, 23.842], [6.909, 7.97, 15.992], [3.112, 4.33, 16.446], [9.72, 2.53, 22.026], [6.47, 0.53, 16.47], [0.781, 9.538, 18.152], [8.255, 9.525, 23.418], [9.725, 9.53, 22.029], [4.472, 2.525, 22.029], [7.375, 9.594, 19.741], [5.941, 4.365, 20.168], [6.999, 6.028, 21.833], [9.723, 6.027, 22.023], [3.439, 9.403, 18.11], [4.565, 0.809, 18.249], [5.841, 7.585, 20.163], [9.806, 4.257, 17.512], [8.254, 2.527, 23.419], [4.474, 9.524, 22.026], [7.0, 9.521, 21.835], [6.964, 4.279, 23.789], [1.713, 7.776, 23.786], [2.312, 2.442, 16.364], [1.75, 6.024, 21.83], [10.113, 7.802, 18.103], [0.563, 7.752, 20.016], [4.474, 6.025, 22.026], [0.338, 0.78, 22.319], [8.337, 0.893, 19.509], [0.637, 0.826, 20.135], [3.197, 0.731, 19.856], [4.477, 7.766, 18.604], [1.928, 2.615, 19.785], [9.405, 7.775, 23.839], [5.906, 0.711, 20.155], [0.341, 7.776, 22.314], [5.592, 7.774, 22.319], [3.005, 6.024, 23.415], [3.004, 2.526, 23.417], [4.154, 7.774, 23.843], [7.271, 5.988, 19.715], [3.005, 9.523, 23.417], [6.997, 2.525, 21.836], [6.961, 0.776, 23.789], [2.141, 6.128, 16.114], [0.284, 4.191, 15.806], [4.11, 7.256, 13.659], [10.337, 2.367, 14.594], [0.743, 0.971, 16.06], [6.005, 9.33, 18.274], [8.698, 2.572, 16.696], [2.569, 4.201, 12.932], [6.119, 6.171, 17.843], [6.179, 3.071, 15.01], [4.493, 4.318, 18.219], [3.593, 7.563, 15.896], [8.607, 6.155, 17.143], [0.795, 7.7, 16.399], [4.664, 5.009, 13.69], [2.287, 6.016, 14.154], [10.009, 0.828, 18.01], [2.264, 9.503, 16.069], [7.24, 1.919, 15.774], [7.086, 9.472, 16.818], [1.139, 10.034, 11.905]]}, "structure_after_r2SCAN": {"cell_angstrom": [10.5, 10.5, 29.0], "elements": "O O O Si O Si Si Si O O O O O O Si O Si Si O O O O O O Si O Si O O Si Si Si O Si O O O Si Si O O O O O O O O Si O O O Si O Si O O O O O O Si O Si O Si O Si O Si O Si O O O O O O O Hf O O O O O O Hf Hf Hf O Hf O Hf O O Hf O O O O O O O O O O Hf O O Hf O O O O Hf O Hf Hf O O O O Hf O Hf O O Hf O O O Hf Hf O O Hf Hf Hf Hf O Hf Hf O O Hf O Dy Dy O O O Dy O O Dy O O O O O Dy Dy Al Al O", "tags": "10100011111111100111100011000101010111110011101110101110000000100111000011211211212212221111122212121121122211221111222221211221111121222221222111111111111111111111", "positions_angstrom": [[5.723, 7.791, 11.738], [4.009, 0.845, 5.752], [3.454, 3.407, 10.317], [4.506, 9.771, 5.867], [3.148, 3.468, 6.219], [2.521, 4.906, 6.816], [3.997, 4.822, 9.579], [9.005, 2.977, 9.187], [4.06, 10.316, 11.597], [9.151, 4.597, 11.635], [0.668, 3.334, 12.63], [8.344, 1.083, 14.406], [9.567, 8.854, 10.384], [9.292, 9.825, 12.768], [6.289, 4.189, 13.988], [4.399, 2.02, 8.112], [7.486, 9.611, 6.058], [4.765, 2.631, 9.54], [3.881, 0.438, 15.921], [3.102, 9.14, 13.696], [6.83, 0.258, 12.196], [7.993, 0.663, 5.917], [10.472, 0.589, 6.302], [8.596, 8.468, 5.644], [5.585, 0.16, 11.117], [7.061, 5.84, 10.554], [9.773, 7.464, 6.2], [3.448, 8.718, 5.156], [9.188, 4.302, 8.329], [2.807, 9.436, 12.155], [3.411, 1.947, 6.815], [7.528, 6.173, 16.068], [0.634, 7.739, 5.31], [9.976, 3.197, 11.621], [2.069, 1.305, 7.473], [2.905, 7.881, 11.596], [0.382, 7.561, 12.169], [8.282, 0.622, 12.851], [10.352, 9.062, 11.809], [7.706, 3.205, 10.115], [2.666, 6.396, 6.108], [0.243, 10.16, 8.697], [9.129, 1.898, 12.241], [4.418, 5.972, 10.593], [5.43, 4.068, 9.195], [9.349, 5.873, 6.127], [5.94, 9.835, 9.787], [1.565, 6.997, 11.136], [1.259, 7.704, 9.682], [8.902, 1.745, 8.195], [5.447, 1.696, 10.607], [9.834, 4.478, 6.841], [1.865, 5.455, 11.069], [7.594, 4.459, 11.178], [10.322, 2.767, 10.11], [1.863, 9.152, 6.996], [10.144, 7.732, 7.777], [6.03, 9.548, 5.285], [9.42, 3.087, 6.036], [0.948, 4.583, 6.99], [9.185, 1.55, 6.595], [3.348, 5.159, 8.173], [5.797, 6.879, 10.434], [7.209, 9.273, 7.621], [2.166, 7.961, 5.882], [2.44, 2.307, 13.98], [0.033, 8.586, 9.096], [6.861, 3.879, 12.494], [1.078, 0.036, 7.357], [4.611, 9.432, 7.465], [5.838, 8.989, 8.419], [5.655, 7.423, 8.808], [3.455, 3.944, 19.426], [0.962, 5.576, 17.682], [2.02, 3.915, 23.264], [3.858, 2.079, 17.744], [3.598, 5.833, 17.686], [4.459, 0.406, 23.314], [2.377, 9.24, 19.282], [7.316, 5.186, 14.823], [2.055, 2.168, 21.308], [8.699, 3.957, 18.85], [2.019, 0.415, 23.261], [7.272, 7.409, 23.265], [1.229, 2.308, 17.644], [5.896, 3.909, 21.791], [0.648, 3.912, 21.789], [8.565, 5.658, 22.889], [0.882, 3.903, 19.629], [7.524, 2.252, 19.19], [8.956, 9.123, 17.253], [2.28, 5.607, 19.271], [8.696, 7.415, 19.213], [4.462, 3.908, 23.315], [5.896, 0.407, 21.792], [9.709, 0.411, 23.317], [3.442, 7.449, 19.556], [2.057, 9.16, 21.307], [6.446, 2.216, 17.529], [9.712, 3.91, 23.314], [7.262, 7.658, 15.506], [3.332, 3.969, 16.03], [10.028, 2.163, 21.499], [6.666, 0.184, 16.157], [1.114, 9.177, 17.696], [8.563, 9.158, 22.89], [10.033, 9.163, 21.501], [4.78, 2.158, 21.501], [7.715, 9.279, 19.26], [6.265, 3.98, 19.628], [7.306, 5.66, 21.305], [10.031, 5.66, 21.495], [3.792, 9.107, 17.659], [4.988, 0.39, 17.655], [6.101, 7.18, 19.654], [10.359, 3.842, 17.526], [8.562, 2.16, 22.892], [4.781, 9.157, 21.499], [7.308, 9.154, 21.308], [7.271, 3.912, 23.261], [2.021, 7.409, 23.258], [2.687, 2.038, 15.869], [2.057, 5.657, 21.302], [10.404, 7.46, 17.674], [0.875, 7.388, 19.564], [4.782, 5.658, 21.498], [0.645, 0.413, 21.791], [8.704, 0.551, 19.138], [0.982, 0.448, 19.652], [3.544, 0.377, 19.405], [4.789, 7.411, 18.046], [2.44, 2.164, 19.292], [9.713, 7.408, 23.311], [6.227, 0.406, 19.578], [0.648, 7.409, 21.786], [5.9, 7.407, 21.792], [3.312, 5.657, 22.887], [3.311, 2.159, 22.89], [4.461, 7.407, 23.315], [7.585, 5.708, 19.196], [3.313, 9.156, 22.889], [7.305, 2.158, 21.308], [7.268, 0.408, 23.261], [2.335, 5.768, 15.765], [0.526, 3.924, 15.646], [4.284, 7.08, 13.402], [10.506, 2.197, 14.42], [1.044, 0.652, 15.642], [6.355, 8.896, 17.8], [9.036, 2.243, 16.671], [2.752, 4.016, 12.607], [6.424, 5.854, 17.337], [6.284, 2.894, 14.948], [4.871, 3.966, 17.663], [3.825, 7.258, 15.626], [8.911, 5.977, 16.936], [0.996, 7.369, 15.946], [4.894, 4.913, 13.654], [2.46, 5.807, 13.809], [10.35, 0.471, 17.616], [2.454, 9.156, 15.743], [7.378, 1.792, 15.837], [7.413, 9.142, 16.356], [1.278, 9.957, 11.802]]}, "notes_on_the_results": {"known_limit": "Where our DFT code holds a lanthanide's 4f shell in the core, it uses pslibrary's PAW files with an added f projector. That projector was set by agreement with VASP, so a repeat in VASP isn't wholly independent. "}, "run_times": ["melt and quench of 2 cells with the learned potential PET-MAD, 64 runs (164 atoms): 2,226 to 5,604 s each on 4 vCPUs (AMD EPYC, Intel Xeon).", "r²SCAN relaxation in our DFT code, 128 runs (164 atoms): 126 to 999 s each on 16 vCPUs (AMD EPYC, Intel Xeon).", "HSE06 single point in our DFT code, 4 runs (164 atoms): 630 to 1,630 s each on 16 vCPUs (AMD EPYC, Intel Xeon)."]}